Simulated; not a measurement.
{"step": "cyclo[CH(SiH)CHCHCHCH]* → cyclo[CH(Si)CHCHCHCH]* + H*", "face": "tetragonal MoSi₂(112)", "about": "Part of a network of reactions for the thermal atomic layer deposition of MoSi2 on itself. The slab was cut from the crystal at rev-vdW-DF2's lattice (a = 3.215, c = 7.867 Å), and is 8.3 Å thick, with its lowest 57% of atoms held and Si outermost. In rev-vdW-DF2 it had the lowest surface energy of 19 endings of 9 low-index faces that aren't polar, each in its smallest cell, at chemical potentials midway between those of the film's equilibria with its two neighbouring solids. In rev-vdW-DF2's tests of this slab with Cl, CO and an adatom, a finer k-mesh than the energies' moved an energy of adsorption by up to 0.02 eV (1.8%), a wider cell (where the site was the same) by 0.03 eV (2.3%), and more held layers by 0.09 eV (7.4%), where the percentages are of those energies' mean size. Its outer atoms shift off their symmetric places, in patterns that lie within 0.02 eV a cell of one another. The film is taken to be this form of the crystal, though it may grow in another, or be amorphous.", "method": "Plane-wave PAW DFT in our DFT code. rev-vdW-DF2 made the structures and vibrations, from starts that learned potentials proposed, and r²SCAN+rVV10, optB88-vdW and RPBE are single points on those structures. optB88-vdW is close kin to rev-vdW-DF2, so their agreement shows little, and RPBE has no dispersion, so it binds large fragments too weakly. A star marks what is adsorbed. Each fragment is alone in its cell on a clean face, where a film that grows is crowded and rough. Energies are electronic, with no zero-point energy unless they say so. The slab is Mo24Si60, with its lowest 48 atoms held, in a cell of 1.24 nm² by 25 Å, with a dipole correction. Its k-mesh is 2×2 shifted for structures and 3×3 for energies, which are extrapolated from a Gaussian smearing of 0.2 eV. Each energy had a search for lower electronic states. rev-vdW-DF2's also tested for a magnet, and the other methods have spin only where it found one. Wavenumbers are with the slab held still, so by the reduced mass the stretch of a bond to one of its atoms is too low, by up to about half where that atom is much the lighter. Reactants and products are each at their lowest found, and apart, from runs that aren't among those timed here. Atoms count as bonded within 1.22 times the sum of their covalent radii plus 0.1 Å, and hollows of different stacking aren't told apart.", "search": "The learned potential PET-MAD began 18 scans and 40 guesses with the bonds half made, and refined the lowest, which it also tried at 24 other places. Another learned potential climbed from 32 copies of the lowest tops. DFT tried 2 of the lowest paths, and a lower one may exist. Moves between sites and conformers are taken to be faster than the step. One calculator jumped between all these structures, which is the likely cause of any warning on its trajectory's energy.", "known_errors": ["Against 15 barriers of small molecules on Ru, Rh, Ir and NiAl, derived from measurements (three are those of functionals that match molecular beams, one of them RPBE), the mean absolute error was 0.41 eV (46% of the mean size) in rev-vdW-DF2, 0.50 (55%) in r²SCAN+rVV10, 0.35 (39%) in optB88-vdW and 0.16 (18%) in RPBE. On average rev-vdW-DF2 put the 7 from the gas 0.56 eV (77%) too low, the 5 splittings on the surface 0.29 eV (31%) too low and the 3 recombinations 0.28 eV (22%) too high. In rev-vdW-DF2, 29 differences between them of over 0.2 eV (0.87 on average) were 58% off, and 86% had the right sign. So rev-vdW-DF2 missed our pass mark (0.2 eV and 25%, with differences under 50% off and 85% right in sign). RPBE met it. Trends between faces are barely tested. No measured case had a halogen, a precursor or a large ligand, or was on Mo or a silicide.", "A random 162 steps were searched again on PET-MAD alone, about three times as hard and from another seed. In rev-vdW-DF2 its top was over 0.1 eV lower (about 14% of a typical barrier) in 24, and that much higher in 11. Only 10 of the lower ones were converged saddles that lead to the products, and those were at most 0.5 eV lower.", "As a test of the program alone, VASP made r²SCAN+rVV10 single points on the same structures for 1099 steps of smaller fragments without spin. Its barriers differed from our DFT code's by a mean 0.004 eV (0.6% of their mean size), and by at most 0.03."], "outcome": "The top is a saddle that was converged on DFT's forces, with a negative curvature along its mode. DFT relaxations from its two sides gave the structures before and after it. Those could stop at 0.05 eV/Å, so either may be a shelf and no true minimum.", "top_above_the_reactants_eV": {"rev-vdW-DF2": 0.77, "r²SCAN+rVV10": 0.73, "optB88-vdW": 0.75, "RPBE": 0.66, "range": "0.11 eV, 15% of their mean size (0.04 eV without RPBE)"}, "reaction_energy_eV": {"rev-vdW-DF2": -0.13, "r²SCAN+rVV10": -0.18, "optB88-vdW": -0.04, "RPBE": -0.38, "range": "0.34 eV, 186% of their mean size (0.14 eV without RPBE)", "signs": "agree"}, "rates": {"about": "By transition-state theory, at kT/h over the highest in free energy of the top and the two sides, with no tunnelling, diffusion or count of equivalent paths. Where two fragments meet, a constant is per site, and is to be multiplied by both coverages. The adsorbate's atoms vibrate harmonically on a rigid slab, with imaginary modes and those under 50 cm⁻¹ raised to that, which understates the entropy of what is loosely bound.", "°C": [200, 300, 400], "forward": {"rev-vdW-DF2_zero_point_change_to_the_top_eV": -0.04, "rev-vdW-DF2_prefactor_over_the_top_at_300_°C_per_s": "4.4e+13", "log10_rate_constant_per_s": {"rev-vdW-DF2": [5.8, 7.3, 8.3], "r²SCAN+rVV10": [6.2, 7.6, 8.6], "optB88-vdW": [6.0, 7.4, 8.4], "RPBE": [7.0, 8.2, 9.1], "range": [1.2, 0.9, 0.8], "range_without_RPBE": [0.4, 0.3, 0.3]}}, "backward": {"rev-vdW-DF2_zero_point_change_to_the_top_eV": -0.03, "rev-vdW-DF2_prefactor_over_the_top_at_300_°C_per_s": "6.7e+12", "log10_rate_constant_per_s": {"rev-vdW-DF2": [3.6, 5.3, 6.4], "r²SCAN+rVV10": [3.5, 5.1, 6.3], "optB88-vdW": [4.8, 6.2, 7.2], "RPBE": [2.1, 4.0, 5.3], "range": [2.7, 2.2, 1.9], "range_without_RPBE": [1.3, 1.1, 0.9]}}}, "in_rev-vdW-DF2": {"apart": {"cyclo[CH(SiH)CHCHCHCH]*": "Si to 1 Mo and 3 Si; C to 1 Si (×4)", "H*": "H to 1 Si", "cyclo[CH(Si)CHCHCHCH]*": "Si to 2 Mo and 5 Si; C to 1 Si (×2)"}, "along_the_path": {"before": {"eV_against_the_top_on_the_structures_mesh": -0.78, "parting_Si1–H2_Å": 1.51, "bonded": "Si to 1 Mo and 2 Si; C to 1 Si (×2)"}, "top": {"eV_against_the_top_on_the_structures_mesh": 0.0, "parting_Si1–H2_Å": 2.41, "bonded": "Si to 1 Mo and 2 Si; H to 1 Si; C to 1 Si (×2)"}, "after": {"eV_against_the_top_on_the_structures_mesh": -0.07, "parting_Si1–H2_Å": 2.83, "bonded": "Si to 1 Mo and 2 Si; H to 2 Si; C to 1 Si (×2)"}}, "at_the_top": {"bonds_to_the_slab_Å": {"Si1–Si(s)": [2.39, 2.48], "Si1–Mo(s)": [2.41], "H2–Si(s)": [1.55], "C5–Si(s)": [1.98], "C11–Si(s)": [1.99]}, "own_bonds_Å": {"Si1–C3": 1.94, "C3–C5": 1.56, "C5–C7": 1.5, "C7–C9": 1.35, "C3–C11": 1.57, "C9–C11": 1.5}, "bader_charge_e": -1.65, "bader_charges_e": {"Si1": 0.61, "C3": -0.6, "C5": -0.56, "C7": -0.05, "C9": -0.06, "C11": -0.55}, "work_function_eV": {"clean": 4.58, "with_it": 4.05}, "d_band_centre_of_the_bonded_atoms_when_clean_eV": -0.28, "largest_move_of_a_slab_atom_Å": 1.18, "wavenumbers_cm-1": "220i 128 133 179 228 259 306 355 366 460 591 630 647 721 740 760 851 898 906 958 982 1010 1044 1089 1103 1145 1210 1225 1301 1558 1795 2921 2941 2961 3088 3110", "structure_Å": "Si1 0.00 0.00 1.13; H2 -0.01 2.34 0.56; C3 -1.42 -0.47 2.35; H4 -1.10 -0.32 3.40; C5 -1.66 -1.99 2.10; H6 -0.91 -2.63 2.59; C7 -3.06 -2.19 2.59; H8 -3.50 -3.17 2.76; C9 -3.72 -1.01 2.68; H10 -4.78 -0.90 2.93; C11 -2.87 0.14 2.22; H12 -2.97 1.06 2.81; Mo(s) 0.01 -0.75 -1.17; Si(s) -0.93 1.66 -0.47; Si(s) 2.14 0.63 0.27; Si(s) -1.51 -2.34 0.16; Si(s) -3.51 0.59 0.40"}}, "doubts": ["Some of these results are doubtful; see the notes after them."], "notes_on_the_results": {"doubts": ["cyclo[CH(SiH)CHCHCHCH]* moves an atom of the slab by 0.77 Å, so it doesn't simply lie on the face as that was cut.", "The top moves an atom of the slab by 1.18 Å, so it doesn't simply lie on the face as that was cut."]}, "run_times": ["a search for a fragment's poses with the learned potential PET-MAD (96 atoms): 661 s on 16 vCPUs (AMD EPYC).", "a search for a step's saddles with the learned potential PET-MAD (96 atoms): 1,127 s on 16 vCPUs (AMD EPYC).", "rev-vdW-DF2 search for a saddle and its ends in our DFT code, with the learned potential PET-MAD choosing the steps (96 atoms): 658 s on 16 vCPUs (AMD EPYC).", "rev-vdW-DF2 relaxation of a slab in our DFT code (84 atoms): 23 s on 16 vCPUs (AMD EPYC).", "rev-vdW-DF2 single point on a slab in our DFT code, with a search for lower electronic states, 3 runs (84 to 96 atoms): 16 to 714 s each on 16 vCPUs (AMD EPYC, Intel Xeon).", "r²SCAN+rVV10 single point on a slab in our DFT code, with a search for lower electronic states, 2 runs (84 to 96 atoms): 92 to 102 s each on 16 vCPUs (AMD EPYC).", "optB88-vdW single point on a slab in our DFT code, with a search for lower electronic states, 2 runs (84 to 96 atoms): 29 to 46 s each on 16 vCPUs (AMD EPYC).", "RPBE single point on a slab in our DFT code, with a search for lower electronic states, 2 runs (84 to 96 atoms): 26 to 41 s each on 16 vCPUs (AMD EPYC).", "searches for saddles and their ends with a learned potential, and not DFT (96 atoms): 22 s on one shared H100.", "rev-vdW-DF2 force constants of an adsorbate by finite differences in our DFT code, 2 runs (96 atoms): 413 to 1,831 s each on 16 vCPUs (AMD EPYC, Intel Xeon)."]}